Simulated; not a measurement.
{"series": "exchange with a surface group, as the face changes (reaction: Mg(C₅H₅)₂(g) + H* → MgC₅H₅* + C₅H₆(g); crystal: In₀.₂₅Ga₀.₇₅N; cover of the other sites: H)", "what_changes": "the face", "about": "These values are gathered from the members' own records, and the series may have further members that aren't given here. A pair of members is compared in the methods that have both. The methods disagree on it if two put it in opposite orders, each by more than any stated margin, and it's otherwise too close to tell if one is within that margin. Signs are counted likewise. A percentage is null where the mean size is within the margin. Agreement between methods doesn't show that they're right.", "quantities": [{"quantity": "the barrier from the lowest earlier minimum on the surface to the saddle, in eV", "methods_and_checks": ["Plane-wave PAW DFT on slabs in the DFT code, with no zero-point terms. A learned potential proposed the structures, r²SCAN+rVV10 converged them, and any other method is a single point on those. This sort of step hasn't been checked against measurements. Where 17 of our saddles' energies from the gas were set against experiments, mostly for small molecules on silicon and metals, r²SCAN+rVV10 was off by 0.38 eV on average (70% of their mean size), and too low in 16. On the same structures the error was 0.30 eV (55%) in rev-vdW-DF2, 0.28 eV (51%) in RPBE. RPBE has no dispersion term, so can put a state that dispersion binds, as it does a large adsorbed molecule, far too high. The methods' agreement is therefore also counted without it."], "members": [{"member": "(000-1), at a surface N atom, with one top atom in four uncovered", "note": "Its own record lists a doubt. Its saddle is very loose, or another motion's.", "r²SCAN+rVV10": 1.62, "HSE06-D3(BJ)": 1.75, "rev-vdW-DF2": 1.45, "RPBE": 1.18, "ωB97M-V": 1.7}, {"member": "(0001), at a surface Ga atom, with one top atom in four uncovered", "note": "Its own record lists a doubt. Its barrier is out of a deeper well, in which a ligand has passed to the surface.", "r²SCAN+rVV10": 1.22, "HSE06-D3(BJ)": 1.31, "rev-vdW-DF2": 1.08, "RPBE": 1.43, "ωB97M-V": 1.73}, {"member": "(0001)-2×2 with N adatoms, at a surface N adatom", "r²SCAN+rVV10": 1.91, "HSE06-D3(BJ)": 2.0, "rev-vdW-DF2": 1.71, "RPBE": 1.66, "ωB97M-V": 2.15}], "agreement": {"margin": 0.03, "all methods but RPBE": {"on_each_member's_sign": {"agree": 3, "disagree": 0}, "on_each_pair's_order": {"agree": 2, "disagree": 0, "too_close_to_tell": 1}}, "all methods": {"on_each_member's_sign": {"agree": 3, "disagree": 0}, "on_each_pair's_order": {"agree": 2, "disagree": 1}}, "HSE06-D3(BJ) against r²SCAN+rVV10": {"on_each_member's_sign": {"agree": 3, "disagree": 0}, "on_each_pair's_order": {"agree": 3, "disagree": 0}, "mean_difference": 0.103, "mean_absolute_difference_as_percent_of_the_mean_size": 6.5, "mean_absolute_difference_in_changes_between_members_as_percent_of_their_mean_size": 5.8}, "rev-vdW-DF2 against r²SCAN+rVV10": {"on_each_member's_sign": {"agree": 3, "disagree": 0}, "on_each_pair's_order": {"agree": 3, "disagree": 0}, "mean_difference": -0.17, "mean_absolute_difference_as_percent_of_the_mean_size": 10.7, "mean_absolute_difference_in_changes_between_members_as_percent_of_their_mean_size": 8.7}, "ωB97M-V against r²SCAN+rVV10": {"on_each_member's_sign": {"agree": 3, "disagree": 0}, "on_each_pair's_order": {"agree": 2, "disagree": 0, "too_close_to_tell": 1}, "mean_difference": 0.277, "mean_absolute_difference_as_percent_of_the_mean_size": 17.5, "mean_absolute_difference_in_changes_between_members_as_percent_of_their_mean_size": 62.3}, "RPBE against r²SCAN+rVV10": {"on_each_member's_sign": {"agree": 3, "disagree": 0}, "on_each_pair's_order": {"agree": 2, "disagree": 1}, "mean_difference": -0.16, "mean_absolute_difference_as_percent_of_the_mean_size": 18.9, "mean_absolute_difference_in_changes_between_members_as_percent_of_their_mean_size": 94.2}}}, {"quantity": "the largest rise on the whole way from the reactants to the products, any desorption included, in eV", "methods_and_checks": ["Plane-wave PAW DFT on slabs in the DFT code, with no zero-point terms. A learned potential proposed the structures, r²SCAN+rVV10 converged them, and any other method is a single point on those. This sort of step hasn't been checked against measurements. Where 17 of our saddles' energies from the gas were set against experiments, mostly for small molecules on silicon and metals, r²SCAN+rVV10 was off by 0.38 eV on average (70% of their mean size), and too low in 16. On the same structures the error was 0.30 eV (55%) in rev-vdW-DF2, 0.28 eV (51%) in RPBE. RPBE has no dispersion term, so can put a state that dispersion binds, as it does a large adsorbed molecule, far too high. The methods' agreement is therefore also counted without it."], "members": [{"member": "(000-1), at a surface N atom, with one top atom in four uncovered", "note": "Its own record lists a doubt. Its saddle is very loose, or another motion's.", "r²SCAN+rVV10": 1.62, "HSE06-D3(BJ)": 1.75, "rev-vdW-DF2": 1.45, "RPBE": 1.39, "ωB97M-V": 1.7}, {"member": "(0001), at a surface Ga atom, with one top atom in four uncovered", "note": "Its own record lists a doubt. Its barrier is out of a deeper well, in which a ligand has passed to the surface.", "r²SCAN+rVV10": 1.81, "HSE06-D3(BJ)": 1.84, "rev-vdW-DF2": 1.43, "RPBE": 1.71, "ωB97M-V": 1.78}, {"member": "(0001)-2×2 with N adatoms, at a surface N adatom", "r²SCAN+rVV10": 2.32, "HSE06-D3(BJ)": 2.4, "rev-vdW-DF2": 1.94, "RPBE": 1.72, "ωB97M-V": 2.41}], "agreement": {"margin": 0.03, "all methods but RPBE": {"on_each_member's_sign": {"agree": 3, "disagree": 0}, "on_each_pair's_order": {"agree": 2, "disagree": 0, "too_close_to_tell": 1}}, "all methods": {"on_each_member's_sign": {"agree": 3, "disagree": 0}, "on_each_pair's_order": {"agree": 1, "disagree": 0, "too_close_to_tell": 2}}, "HSE06-D3(BJ) against r²SCAN+rVV10": {"on_each_member's_sign": {"agree": 3, "disagree": 0}, "on_each_pair's_order": {"agree": 3, "disagree": 0}, "mean_difference": 0.08, "mean_absolute_difference_as_percent_of_the_mean_size": 4.2, "mean_absolute_difference_in_changes_between_members_as_percent_of_their_mean_size": 14.3}, "rev-vdW-DF2 against r²SCAN+rVV10": {"on_each_member's_sign": {"agree": 3, "disagree": 0}, "on_each_pair's_order": {"agree": 2, "disagree": 0, "too_close_to_tell": 1}, "mean_difference": -0.31, "mean_absolute_difference_as_percent_of_the_mean_size": 16.2, "mean_absolute_difference_in_changes_between_members_as_percent_of_their_mean_size": 30.0}, "ωB97M-V against r²SCAN+rVV10": {"on_each_member's_sign": {"agree": 3, "disagree": 0}, "on_each_pair's_order": {"agree": 3, "disagree": 0}, "mean_difference": 0.0467, "mean_absolute_difference_as_percent_of_the_mean_size": 3.5, "mean_absolute_difference_in_changes_between_members_as_percent_of_their_mean_size": 17.1}, "RPBE against r²SCAN+rVV10": {"on_each_member's_sign": {"agree": 3, "disagree": 0}, "on_each_pair's_order": {"agree": 2, "disagree": 0, "too_close_to_tell": 1}, "mean_difference": -0.31, "mean_absolute_difference_as_percent_of_the_mean_size": 16.2, "mean_absolute_difference_in_changes_between_members_as_percent_of_their_mean_size": 71.4}}}, {"quantity": "the saddle's energy from the gas, in eV", "methods_and_checks": ["Plane-wave PAW DFT on slabs in the DFT code, with no zero-point terms. A learned potential proposed the structures, r²SCAN+rVV10 converged them, and any other method is a single point on those. This sort of step hasn't been checked against measurements. Where 17 of our saddles' energies from the gas were set against experiments, mostly for small molecules on silicon and metals, r²SCAN+rVV10 was off by 0.38 eV on average (70% of their mean size), and too low in 16. On the same structures the error was 0.30 eV (55%) in rev-vdW-DF2, 0.28 eV (51%) in RPBE. RPBE has no dispersion term, so can put a state that dispersion binds, as it does a large adsorbed molecule, far too high. The methods' agreement is therefore also counted without it."], "members": [{"member": "(000-1), at a surface N atom, with one top atom in four uncovered", "note": "Its own record lists a doubt. Its saddle is very loose, or another motion's.", "r²SCAN+rVV10": 0.3, "HSE06-D3(BJ)": 0.12, "rev-vdW-DF2": 0.28, "RPBE": 1.39, "ωB97M-V": 0.25}, {"member": "(0001), at a surface Ga atom, with one top atom in four uncovered", "note": "Its own record lists a doubt. Its barrier is out of a deeper well, in which a ligand has passed to the surface.", "r²SCAN+rVV10": 0.09, "HSE06-D3(BJ)": -0.16, "rev-vdW-DF2": 0.11, "RPBE": 1.71, "ωB97M-V": 0.49}, {"member": "(0001)-2×2 with N adatoms, at a surface N adatom", "r²SCAN+rVV10": 0.33, "HSE06-D3(BJ)": 0.18, "rev-vdW-DF2": 0.37, "RPBE": 1.72, "ωB97M-V": 0.4}], "agreement": {"margin": 0.03, "all methods but RPBE": {"on_each_member's_sign": {"agree": 2, "disagree": 1}, "on_each_pair's_order": {"agree": 0, "disagree": 2, "too_close_to_tell": 1}}, "all methods": {"on_each_member's_sign": {"agree": 2, "disagree": 1}, "on_each_pair's_order": {"agree": 0, "disagree": 2, "too_close_to_tell": 1}}, "HSE06-D3(BJ) against r²SCAN+rVV10": {"on_each_member's_sign": {"agree": 2, "disagree": 1}, "on_each_pair's_order": {"agree": 2, "disagree": 0, "too_close_to_tell": 1}, "mean_difference": -0.193, "mean_absolute_difference_as_percent_of_the_mean_size": 80.6, "mean_absolute_difference_in_changes_between_members_as_percent_of_their_mean_size": 41.7}, "rev-vdW-DF2 against r²SCAN+rVV10": {"on_each_member's_sign": {"agree": 3, "disagree": 0}, "on_each_pair's_order": {"agree": 2, "disagree": 0, "too_close_to_tell": 1}, "mean_difference": 0.0133, "mean_absolute_difference_as_percent_of_the_mean_size": 11.1, "mean_absolute_difference_in_changes_between_members_as_percent_of_their_mean_size": 25.0}, "ωB97M-V against r²SCAN+rVV10": {"on_each_member's_sign": {"agree": 3, "disagree": 0}, "on_each_pair's_order": {"agree": 0, "disagree": 2, "too_close_to_tell": 1}, "mean_difference": 0.14, "mean_absolute_difference_as_percent_of_the_mean_size": 72.2, "mean_absolute_difference_in_changes_between_members_as_percent_of_their_mean_size": 187.5}, "RPBE against r²SCAN+rVV10": {"on_each_member's_sign": {"agree": 3, "disagree": 0}, "on_each_pair's_order": {"agree": 0, "disagree": 1, "too_close_to_tell": 2}, "mean_difference": 1.37, "mean_absolute_difference_as_percent_of_the_mean_size": 569.4, "mean_absolute_difference_in_changes_between_members_as_percent_of_their_mean_size": 220.8}}}, {"quantity": "the adsorption energy, in eV", "methods_and_checks": ["Plane-wave PAW DFT on slabs in the DFT code, with no zero-point terms. A learned potential proposed the structures, r²SCAN+rVV10 converged them, and any other method is a single point on those. This sort of step hasn't been checked against measurements. Where 17 of our saddles' energies from the gas were set against experiments, mostly for small molecules on silicon and metals, r²SCAN+rVV10 was off by 0.38 eV on average (70% of their mean size), and too low in 16. On the same structures the error was 0.30 eV (55%) in rev-vdW-DF2, 0.28 eV (51%) in RPBE. RPBE has no dispersion term, so can put a state that dispersion binds, as it does a large adsorbed molecule, far too high. The methods' agreement is therefore also counted without it."], "members": [{"member": "(000-1), at a surface N atom, with one top atom in four uncovered", "note": "Its own record lists a doubt.", "r²SCAN+rVV10": -1.32, "HSE06-D3(BJ)": -1.63, "rev-vdW-DF2": -1.17, "RPBE": 0.21, "ωB97M-V": -1.44}, {"member": "(0001), at a surface Ga atom, with one top atom in four uncovered", "note": "Its own record lists a doubt. Its barrier is out of a deeper well, in which a ligand has passed to the surface.", "r²SCAN+rVV10": -1.02, "HSE06-D3(BJ)": -1.16, "rev-vdW-DF2": -0.84, "RPBE": 0.27, "ωB97M-V": -1.11}, {"member": "(0001)-2×2 with N adatoms, at a surface N adatom", "note": "In its adsorbed state a bond of the surface's own has already changed.", "r²SCAN+rVV10": -1.58, "HSE06-D3(BJ)": -1.81, "rev-vdW-DF2": -1.34, "RPBE": 0.06, "ωB97M-V": -1.75}], "agreement": {"margin": 0.03, "all methods but RPBE": {"on_each_member's_sign": {"agree": 3, "disagree": 0}, "on_each_pair's_order": {"agree": 3, "disagree": 0}}, "all methods": {"on_each_member's_sign": {"agree": 0, "disagree": 3}, "on_each_pair's_order": {"agree": 3, "disagree": 0}}, "HSE06-D3(BJ) against r²SCAN+rVV10": {"on_each_member's_sign": {"agree": 3, "disagree": 0}, "on_each_pair's_order": {"agree": 3, "disagree": 0}, "mean_difference": -0.227, "mean_absolute_difference_as_percent_of_the_mean_size": 17.3, "mean_absolute_difference_in_changes_between_members_as_percent_of_their_mean_size": 30.4}, "rev-vdW-DF2 against r²SCAN+rVV10": {"on_each_member's_sign": {"agree": 3, "disagree": 0}, "on_each_pair's_order": {"agree": 3, "disagree": 0}, "mean_difference": 0.19, "mean_absolute_difference_as_percent_of_the_mean_size": 14.5, "mean_absolute_difference_in_changes_between_members_as_percent_of_their_mean_size": 16.1}, "ωB97M-V against r²SCAN+rVV10": {"on_each_member's_sign": {"agree": 3, "disagree": 0}, "on_each_pair's_order": {"agree": 3, "disagree": 0}, "mean_difference": -0.127, "mean_absolute_difference_as_percent_of_the_mean_size": 9.7, "mean_absolute_difference_in_changes_between_members_as_percent_of_their_mean_size": 14.3}, "RPBE against r²SCAN+rVV10": {"on_each_member's_sign": {"agree": 0, "disagree": 3}, "on_each_pair's_order": {"agree": 3, "disagree": 0}, "mean_difference": 1.49, "mean_absolute_difference_as_percent_of_the_mean_size": 113.8, "mean_absolute_difference_in_changes_between_members_as_percent_of_their_mean_size": 62.5}}}, {"quantity": "the reaction energy, in eV", "methods_and_checks": ["Plane-wave PAW DFT on slabs in the DFT code, with no zero-point terms. A learned potential proposed the structures, r²SCAN+rVV10 converged them, and any other method is a single point on those. This sort of step hasn't been checked against measurements. Where 17 of our saddles' energies from the gas were set against experiments, mostly for small molecules on silicon and metals, r²SCAN+rVV10 was off by 0.38 eV on average (70% of their mean size), and too low in 16. On the same structures the error was 0.30 eV (55%) in rev-vdW-DF2, 0.28 eV (51%) in RPBE. RPBE has no dispersion term, so can put a state that dispersion binds, as it does a large adsorbed molecule, far too high. The methods' agreement is therefore also counted without it."], "members": [{"member": "(000-1), at a surface N atom, with one top atom in four uncovered", "note": "Its own record lists a doubt.", "r²SCAN+rVV10": 0.13, "HSE06-D3(BJ)": -0.07, "rev-vdW-DF2": 0.04, "RPBE": 0.36, "ωB97M-V": 0.05}, {"member": "(0001), at a surface Ga atom, with one top atom in four uncovered", "note": "Its own record lists a doubt. Its barrier is out of a deeper well, in which a ligand has passed to the surface.", "r²SCAN+rVV10": 0.67, "HSE06-D3(BJ)": 0.37, "rev-vdW-DF2": 0.47, "RPBE": 0.89, "ωB97M-V": 0.54}, {"member": "(0001)-2×2 with N adatoms, at a surface N adatom", "r²SCAN+rVV10": 0.74, "HSE06-D3(BJ)": 0.58, "rev-vdW-DF2": 0.59, "RPBE": 0.75, "ωB97M-V": 0.66}], "agreement": {"margin": 0.03, "all methods but RPBE": {"on_each_member's_sign": {"agree": 2, "disagree": 1}, "on_each_pair's_order": {"agree": 3, "disagree": 0}}, "all methods": {"on_each_member's_sign": {"agree": 2, "disagree": 1}, "on_each_pair's_order": {"agree": 2, "disagree": 1}}, "HSE06-D3(BJ) against r²SCAN+rVV10": {"on_each_member's_sign": {"agree": 2, "disagree": 1}, "on_each_pair's_order": {"agree": 3, "disagree": 0}, "mean_difference": -0.22, "mean_absolute_difference_as_percent_of_the_mean_size": 42.9, "mean_absolute_difference_in_changes_between_members_as_percent_of_their_mean_size": 23.0}, "rev-vdW-DF2 against r²SCAN+rVV10": {"on_each_member's_sign": {"agree": 3, "disagree": 0}, "on_each_pair's_order": {"agree": 3, "disagree": 0}, "mean_difference": -0.147, "mean_absolute_difference_as_percent_of_the_mean_size": 28.6, "mean_absolute_difference_in_changes_between_members_as_percent_of_their_mean_size": 18.0}, "ωB97M-V against r²SCAN+rVV10": {"on_each_member's_sign": {"agree": 3, "disagree": 0}, "on_each_pair's_order": {"agree": 3, "disagree": 0}, "mean_difference": -0.0967, "mean_absolute_difference_as_percent_of_the_mean_size": 18.8, "mean_absolute_difference_in_changes_between_members_as_percent_of_their_mean_size": 8.2}, "RPBE against r²SCAN+rVV10": {"on_each_member's_sign": {"agree": 3, "disagree": 0}, "on_each_pair's_order": {"agree": 2, "disagree": 1}, "mean_difference": 0.153, "mean_absolute_difference_as_percent_of_the_mean_size": 29.9, "mean_absolute_difference_in_changes_between_members_as_percent_of_their_mean_size": 36.1}}}]}